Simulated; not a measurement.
{"formula": "Pt6CuAl", "space_group": "P4/mmm", "property": "optical response and colour of a metal", "method": {"name": "r²SCAN", "program": "dft", "known_error": "In our tests on 21 metals, its reflectance near 633 nm missed the measured one by 4 percentage points in the median, but by 19 to 28 in copper, TiN and AuAl₂, and in an earlier test by 38 in VN."}, "notes": ["The spectrum is that of independent particles, without local fields or spin–orbit coupling. The free electrons' damping isn't calculated, but taken as 0.1 eV. The transitions between bands are smeared by 0.1 eV, and their lifetimes, which would smooth peaks and dips, are left out.", "A reflectance is a flat surface's at normal incidence, and the colour is that of its mirror reflection in daylight. They and ε are means over polarisations. The film is free-standing and has that mean ε, and the sunlight is AM1.5G. The sphere is far smaller than the wavelength, and a value for a range is a mean over photon energy.", "The lowest plasmon is taken as the first energy at which ε₁ rises through zero with an ε₂ under 2, or under 5 if that zero is sharp. The strongest peak of energy loss can lie far higher. Over 8 eV ε₁ often grazes zero, so the plasmon can be many eV wide, and another zero could have counted. Its energy hasn't been tested against measurement."], "structure": {"cell": {"a": 3.878, "c": 7.759}, "sites": [["Pt", "1a", 0, 0, 0], ["Pt", "1b", 0, 0, 0.5], ["Pt", "4i", 0, 0.5, 0.251], ["Cu", "1c", 0.5, 0.5, 0], ["Al", "1d", 0.5, 0.5, 0.5]], "relaxed_in": "r²SCAN", "starting_structure": "a calculated one from the Alexandria database"}, "values": {"unscreened_plasma_energy_of_free_electrons_eV": 6.02, "least_unscreened_plasma_energy_over_polarisations_eV": 5.9, "polarisation_of_plasmon_and_onset": "none, as they are those of the mean ε", "lowest_plasmon_eV": 21.53, "interband_onset_eV": null, "reflectance_percent": {"450 nm": 60, "550 nm": 66, "633 nm": 64, "650 nm": 64}, "permittivity_at_633_nm": {"ε1": -8.3, "ε2": 25}, "interband_ε2": {"0.5 eV": 65, "0.75 eV": 47, "1 eV": 45, "1.25 eV": 30, "1.5 eV": 29, "2 eV": 25, "3 eV": 14, "5 eV": 5.0}, "plasmonic_quality_−ε1/ε2_at_633_nm": 0.32, "colour_CIELAB": {"L*": 85, "a*": -2, "b*": 5, "C*": 5}, "sunlight_absorbed_by_an_opaque_piece_percent": 30, "daylight_through_a_10_nm_film_percent": 18, "width_of_hyperbolic_range_eV": 0.0, "absorption_of_a_small_sphere_in_water_um2_per_um3": {"400 to 700 nm": 14, "700 to 1350 nm": 3.8}, "mean_interband_ε2_from_800_to_2500_nm": 40}, "ground_state": {"method": "r²SCAN", "program": "dft", "energy_above_hull_meV_per_atom": 25, "magnetic_order": "none"}, "notes_on_the_results": {"notes": ["The free electrons' plasma energy is 6.02 eV (6.1 across c and 5.9 along c). The mean ε₁ first rises through zero at 5.69 eV, but with an ε₂ of 4.7 that is too damped to count as a plasmon. With such a loss a zero counts only if its width is under a fifth of its energy, and this one's width is 4.25 eV. The lowest zero that is sharp, or has little loss, is the plasmon at 21.53 eV.", "The mean ε₂ of the transitions between bands is already over 1 at 0.3 eV, the lowest energy that is looked at, so no onset is given. A clear window, in which it stays under 1 just above the plasmon, is looked for only where the plasmon lies under 5 eV.", "At 633 nm, depending on the polarisation, it reflects 65% across c and 62% along c, a contrast of 3 points.", "Between 0.5 and 5 eV, a small sphere of it in water absorbs with its most prominent peak at 4.81 eV, where its cross-section for each volume is 94 μm² per μm³ and ε is −2.2 + 5.1i. The sphere's plasmon needs ε₁ near −3.5 and a small ε₂."]}, "run_times": {"this_property": ["r²SCAN single point with independent-particle optics (8 atoms, 512 k-points, 134 bands, k·p interpolation between the k-points): 58 s on 4 vCPUs (AMD EPYC)."]}}